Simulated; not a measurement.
{"formula": "Cd(SH)2", "space_group": "P-1", "property": "Bader charges", "method": {"name": "r²SCAN+rVV10, with Bader's analysis of the density", "program": "our DFT code", "known_error": "In our tests on over 100 crystals, our DFT code's and VASP's mean charges of an element differed by 0.01 e in the median, and by about 0.3 e at most, in perchlorates, where our DFT code's match a calculation with all the electrons."}, "notes": ["A Bader charge is not an oxidation state: in a salt it's usually smaller, and in an alloy it also counts how the atoms share the space.", "Our own script averages the atoms' charges, and gives any maximum of the density on a bond between two like atoms of a non-metal or metalloid to those atoms.", "The remaining notes are on the crystal's structure and ground state.", "The gap in r²SCAN+rVV10 is typically 20 to 30% too narrow, by our tests."], "structure": {"cell": {"a": 4.063, "b": 6.54, "c": 7.158, "alpha": 92.75, "beta": 92.88, "gamma": 104.63}, "sites": [["Cd", "2i", 0.0552, 0.1307, 0.2223], ["H", "2i", 0.1908, 0.703, 0.1426], ["H", "2i", 0.3049, 0.5551, 0.652], ["S", "2i", 0.1214, 0.2642, 0.8874], ["S", "2i", 0.3786, 0.7517, 0.5875]], "relaxed_in": "r²SCAN+rVV10", "starting_structure": "a calculated one from the Alexandria database"}, "values": {"mean_charges_e": {"Cd": 0.92, "H": 0.02, "S": -0.48}, "mean_basin_volumes_Å3": {"Cd": 21.1, "H": 6.4, "S": 28.9}}, "ground_state": {"method": "r²SCAN+rVV10", "program": "our DFT code", "energy_above_hull_meV_per_atom": 28, "magnetic_order": "none"}, "run_times": {"this_property": ["Our DFT code, r²SCAN+rVV10 single point with Bader charges (10 atoms, 216 k-points): 8 s on 16 vCPUs (Intel Xeon)."]}}